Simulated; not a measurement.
{"formula": "RhIr2Zn", "space_group": "C2/m", "property": "Bader charges", "method": {"name": "r²SCAN, with Bader's analysis of the density", "program": "our DFT code", "known_error": "In our tests on over 100 crystals, our DFT code's and VASP's mean charges of an element differed by 0.01 e in the median, and by about 0.3 e at most, in perchlorates, where our DFT code's match a calculation with all the electrons."}, "notes": ["A Bader charge is not an oxidation state: in a salt it's usually smaller, and in an alloy it also counts how the atoms share the space.", "Our own script averages the atoms' charges, and gives any maximum of the density on a bond between two like atoms of a non-metal or metalloid to those atoms.", "Electrons between the atoms, as in an electride, count as an atom's unless the density has a maximum there.", "The values leave out spin–orbit coupling."], "structure": {"cell": {"a": 8.914, "b": 2.723, "c": 4.653, "beta": 100.19}, "sites": [["Rh", "2a", 0, 0, 0], ["Ir", "4i", 0.2519, 0, 0.7516], ["Zn", "2d", 0, 0.5, 0.5]], "relaxed_in": "r²SCAN", "starting_structure": "a calculated one from the Alexandria database"}, "values": {"mean_charges_e": {"Rh": -0.04, "Ir": -0.27, "Zn": 0.59}, "mean_basin_volumes_Å3": {"Rh": 14.1, "Ir": 15.7, "Zn": 10.1}}, "ground_state": {"method": "r²SCAN", "program": "our DFT code", "energy_above_hull_meV_per_atom": 83, "magnetic_order": "none"}, "run_times": {"this_property": ["Our DFT code, r²SCAN single point with Bader charges (4 atoms, 3,960 k-points): 17 s on 16 vCPUs (AMD EPYC)."]}}